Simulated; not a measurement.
{"formula": "Au7Sn2Ge2", "space_group": "C2/m", "property": "orbital make-up of the electronic states", "method": {"name": "r²SCAN, with Löwdin's projections of the states", "program": "our DFT code", "known_error": "In our tests on 61 crystals, our DFT code and VASP agreed within 0.05 eV on a centre and 1 point on a share nine times in ten, but another choice of orbitals often changes a share by 10 to 60% of itself, and typically moves a centre by 0.1 eV, or by 0.3 for an early metal's d and 0.7 for a metal's p."}, "notes": ["Our DFT code projects the states on free atoms' orbitals, made orthogonal by Löwdin's method, and our own script averages over energy, so counts and shares are approximate.", "A shell's centre is the mean energy of the middle 80% of its filled states, over all its element's atoms, and its marks are the means around their 10% and 90% points. Its count includes its share of the bonds, so a formally empty shell has one too.", "Energies are from the Fermi level, and states are counted down to −12 eV, or −17 for Sn 5s, Sn 5p, Ge 4s and Ge 4p. A shell may have gaps between its marks, so its centre is a mean and needn't be a level. Weight in a distant band can pull a mark far out, and the centre too.", "Densities of states are of both spins, and are converged to about 5%, except beside narrow peaks and in dips. Those at the Fermi level are averaged over about 0.1 eV, so beside a steep edge they take in its tail.", "The rest of the states lies in shells that aren't named, such as most elements' outer s, or in no orbital, as between the atoms. Most metals' empty p shells aren't projected on, so their neighbours' counts and shares take in part of that weight.", "These states are calculated without spin–orbit coupling, which would split Au 5d and Sn 5p."], "structure": {"cell": {"a": 8.824, "b": 7.369, "c": 7.34, "beta": 108.5}, "sites": [["Au", "2a", 0, 0, 0], ["Au", "4i", 0.5003, 0, 0.704], ["Au", "8j", 0.2134, 0.1949, 0.2987], ["Sn", "4i", 0.2872, 0, 0.9259], ["Ge", "4h", 0, 0.1799, 0.5]], "relaxed_in": "r²SCAN", "starting_structure": "a calculated one from the Alexandria database"}, "values": {"filled_shells": {"Au 5d": {"electrons_per_atom": 9.7, "centre_eV": -4.72, "lower_mark_eV": -6.3, "upper_mark_eV": -3.0}, "Sn 5s": {"electrons_per_atom": 1.7, "centre_eV": -7.09, "lower_mark_eV": -9.5, "upper_mark_eV": -1.5}, "Sn 5p": {"electrons_per_atom": 2.5, "centre_eV": -3.62, "lower_mark_eV": -7.0, "upper_mark_eV": -0.5}, "Ge 4s": {"electrons_per_atom": 1.7, "centre_eV": -8.43, "lower_mark_eV": -11.0, "upper_mark_eV": -1.9}, "Ge 4p": {"electrons_per_atom": 2.8, "centre_eV": -3.98, "lower_mark_eV": -7.6, "upper_mark_eV": -0.7}}, "states_at_the_fermi_level_per_eV_per_atom": 0.37, "mean_states_per_eV_per_atom_in_ranges_from_the_fermi_level": {"−1.5 to 0 eV": 0.38, "−0.3 to 0 eV": 0.39, "0 to 0.3 eV": 0.34, "0 to 1.5 eV": 0.37}, "shares_at_the_fermi_level_percent": {"Sn 5p": 24, "Ge 4p": 22, "Au 5d": 20, "Sn 5s": 6, "Ge 4s": 4, "the rest": 25}, "states_at_the_fermi_level_per_eV_per_atom_of_its_element": {"Au 5d": 0.11, "Sn 5s": 0.13, "Sn 5p": 0.49, "Ge 4s": 0.076, "Ge 4p": 0.46}}, "ground_state": {"method": "r²SCAN", "program": "our DFT code", "energy_above_hull_meV_per_atom": 108, "magnetic_order": "none"}, "notes_on_the_results": {"notes": ["Within 1.5 eV of the Fermi level the density of states, per eV and atom and averaged over about 0.1 eV, is highest (0.43) at +1.10 eV. Within 1.5 eV of the Fermi level it is lowest (0.33) at −0.55 eV."]}, "run_times": {"this_property": ["Our DFT code, r²SCAN single point with density of states (11 atoms, 245 k-points, 1,440-point k-mesh for the density of states): 46 s on 16 vCPUs (AMD EPYC)."]}}